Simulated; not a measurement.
{"formula": "Li2HfO3", "space_group": "C2/c", "property": "point defect", "of": {"defect": "N on O's site", "site": ["O", "4c", 0.25, 0.25, 0]}, "method": {"name": "r²SCAN supercell at one k-point, searched from several starting structures in PBEsol, relaxed in VASP, given its energies by single points in our DFT code, corrected for its size, and set against HSE06's band edges", "program": "VASP 6.6.1 for the supercells' structures, with our DFT code for their energies, our DFT code for the band edges and the permittivity, and pydefect 0.10.1 for the correction", "known_error": "Twenty-four acceptors' levels were 0.26 eV from measured ones on average, and mostly too deep; formation energies were 0.5 eV off for Schottky and Frenkel pairs, nearly all in halides, and a like calculation of neutral oxygen vacancies was 0.8 eV off. All those tests but the oxygen vacancies' had VASP's energies for the supercells, and not our DFT code's. The cells weren't relaxed again in our DFT code, which would usually change the energies only slightly. A capture's relaxation and emission peak are more sensitive to that."}, "notes": ["The remaining notes are on the crystal's structure and ground state.", "The gap in r²SCAN is typically 20 to 30% too narrow, by our tests."], "values": {"host_band_gap_eV": 6.02, "stable_charges": null, "transition_levels": [{"charges": "+3/+2", "above_valence_band_eV": null, "below_conduction_band_eV": null}, {"charges": "+2/+1", "above_valence_band_eV": null, "below_conduction_band_eV": null}, {"charges": "+1/0", "above_valence_band_eV": null, "below_conduction_band_eV": null}, {"charges": "0/-1", "above_valence_band_eV": null, "below_conduction_band_eV": null}], "formation_energy_with_fermi_level_at_valence_band_top_eV": {"+3": null, "+2": null, "+1": null, "0": 2.43, "-1": 4.46}, "formation_energy_with_fermi_level_in_mid_gap_eV": 1.45, "growth_for_these_energies": {"favours_the_defect": "most", "chemical_potentials_from_elements_at_0_K_eV": {"N": -1.03, "O": -4.26}, "in_equilibrium_with": ["N₂ gas at 1000 K and 1 bar", "solid Li₆Hf₂O₇ from the Materials Project", "solid LiHf₂N₃ (structure by analogy)"]}, "unpaired_electrons": {"+3": null, "+2": null, "+1": null, "0": 1, "-1": 0}, "capture_of_a_carrier": {"charge_before": 0, "captures": "electron", "zero_phonon_line_eV": 3.99, "relaxation_energy_eV": 1.33, "mean_phonon_energy_meV": 59, "huang_rhys_factor": null, "classical_barrier_to_nonradiative_capture_eV": null, "emission_peak_if_radiative_eV": 2.66, "emission_width_at_300_K_eV": 0.73}}, "structure": {"cell": {"a": 5.363, "b": 8.967, "c": 5.359, "beta": 112.29}, "sites": [["Li", "4e", 0, 0.2407, 0.25], ["Li", "4e", 0, 0.9249, 0.25], ["Hf", "4e", 0, 0.5913, 0.25], ["O", "4c", 0.25, 0.25, 0], ["O", "8f", 0.2298, 0.4243, 0.5135]], "relaxed_in": "r²SCAN", "starting_structure": "a calculated one from the Materials Cloud three-dimensional crystals database, as copied in the data set Massive Atomic Diversity"}, "ground_state": {"method": "r²SCAN", "program": "our DFT code", "energy_above_hull_meV_per_atom": 0, "magnetic_order": "none"}, "notes_on_the_results": {"notes": ["Charges from +3 to −1 were calculated, in a supercell of 96 atoms whose images lie 10.7 Å apart. There, at one mean-value k-point, away from Γ, VASP relaxed 21 defect structures with PBEsol, and then, with r²SCAN, the best at each charge that the defect held. A relaxation stops, often at its first step in the second functional, once it is predicted to gain under 4 meV more in the first or 8 meV in the second, and that gain is counted. One that runs out of steps may have up to 50 meV left. The size correction (after Kumagai and Oba) uses a static permittivity of 19 to 47 by axis. Of two sites it is on the one that is lowest at a charge of −1, by 0.05 eV in PBEsol. Its other charges were started only there, and on another site its levels may differ.", "Aligned by the mean electrostatic potential, HSE06's valence-band top lies 0.75 eV below r²SCAN's, and its conduction-band bottom 0.30 eV above r²SCAN's, whose gap is 4.97 eV with the supercell's settings. These values leave out spin–orbit coupling, which narrows the ground state's gap by 0.02 eV. Unless it is said below, a deep level stays put while those edges move, so its depth changes by that edge's shift.", "The formation energies and levels are from single points in our DFT code with r²SCAN, at the same k-point, on the structures that VASP relaxed: the perfect cell's and the defect's at charges of +3, +2, +1, 0 and −1. The elements' energies are our DFT code's too, as the chemical potentials are. The structures, the spins, the orbitals that decide which states count and the relaxation that follows a capture are VASP's. So are r²SCAN's own gap and band edges above, and the energy by which the perfect crystal traps a carrier, which therefore compares only roughly with the energies here.", "At a charge of −1, it has 2 Hf at 2.00 Å and 4 Li at 2.12 to 2.14 Å, where O had 2 Hf at 2.06 Å and 4 Li at 2.17 to 2.23 Å. At a charge of 0, with one unpaired electron and 71% of the atoms' spin on one N, it has 2 Hf at 2.13 Å and 4 Li at 2.20 Å, where O had 2 Hf at 2.06 Å and 4 Li at 2.17 to 2.23 Å. At a charge of +1, with two unpaired electrons and 68% of the atoms' spin on one N, it has 2 Hf at 2.22 Å and 4 Li at 2.26 to 2.35 Å, where O had 2 Hf at 2.06 Å and 4 Li at 2.17 to 2.23 Å. At a charge of +2, with one unpaired electron and 85% of the atoms' spin on one N and one O, it has 1 O at 1.38 Å, 1 Hf at 2.19 Å and 3 Li at 2.31 to 2.37 Å, where O had 2 Hf at 2.06 Å and 4 Li at 2.17 to 2.23 Å (of which 1 Li is now 2.55 Å away and 1 Hf is now 2.27 Å away), and lies 0.3 Å off the site, and one O atom has moved 1.3 Å towards the defect's site. At a charge of +3, with two unpaired electrons and 86% of the atoms' spin on one N and one O, it has 1 O at 1.27 Å and 2 Li at 2.27 to 2.41 Å, where O had 2 Hf at 2.06 Å and 4 Li at 2.17 to 2.23 Å (of which 2 Li are now 2.45 to 2.76 Å away and 2 Hf are now 2.36 Å away), and lies 0.4 Å off the site, and one O atom has moved 1.4 Å towards the defect's site.", "At a charge of 0 the defect can capture an electron from the conduction-band bottom, which frees 3.99 eV. The atoms then move, by 2.9 amu^½ Å in mass-weighted distance, and give 1.33 eV to phonons, so the emission peaks at 2.66 eV. Of that relaxation, 0.47 eV is the correction for the cell's size, mostly for the ions' polarisation beyond it. The motion and its forces are only those within the cell. By the forces that set off that motion, the phonons' mean energy is 59 meV. That makes the band 0.66 eV wide at half its height in the cold, and 0.73 eV at 300 K. The classical barrier to capture and the Huang–Rhys factor are too sensitive to the small forces that were left on the initial structure to be given. Any error in HSE06's gap passes into these energies. Stiff modes rule the phonons' mean energy, so a Huang–Rhys factor made from it would be a lower bound. The electron is taken from its band's edge, though by this method it first traps itself in this crystal, by 0.32 eV, which would lower the zero-phonon line by as much. In our tests in GaN, this method's emission peaks were 0.15 to 0.9 eV too low.", "N₂ and O₂ are taken as no richer than at 1000 K and 1 bar, and all else is at 0 K. With the Fermi level near enough to the valence-band top, or less than 1.56 eV below the conduction-band bottom, its energy is below zero, so it would form until it had pushed the Fermi level back.", "The charges +2 and +1 came out stable by no more than this method's error, so they may not all be stable. No charge more positive than +3 was calculated, though it may reach one, so a level may be missing, and the formation energy too high. Each charge's spin was chosen at a k-point that splits degenerate levels, and in PBEsol unless another came close there, so a higher one may be the true one. Only the nearest neighbours are listed, so longer bonds may be left out. HSE06 often makes so wide a gap too narrow, by a few tenths of an eV or, in the widest, by over 2 eV, so levels may lie further from one edge or both than is given, and one just inside the true gap may be missed. The edges' error also passes into the formation energies of charged states, and of those with a shallow or localised carrier.", "With two or more holes, this defect may have a lower structure than the search found, since the atoms around it can then bond or move in more ways than were tried. So the values that this is likeliest to change aren't given, and the others are for the structures that were found."]}, "run_times": {"this_property": ["Our DFT code, r²SCAN single point, 7 runs: from 6 s (12 atoms, 84 k-points) to 2.0 min (96 atoms, 1 k-point, spin-polarised, charged cell) on 4 vCPUs (Intel Xeon), summing to 8.0 min.", "Our DFT code, HSE06 single point with band energies (12 atoms, 60 k-points, bands at 3 k-points): 42 s on 16 vCPUs (Intel Xeon).", "Our DFT code, r²SCAN single point with band energies (12 atoms, 180 k-points, bands at 4 k-points): 26 s on 4 vCPUs (Intel Xeon 6975P-C).", "Our DFT code, r²SCAN DFPT Γ-point phonons, permittivity and Born charges with their ground state (12 atoms, 84 k-points, further k-points of its own for the field's response): 33 s on 4 vCPUs (AMD EPYC 9R45).", "pydefect, finite-size charge corrections, 24 runs: 2 to 5 s each on 4 vCPUs, summing to 64 s.", "Its runs, timed or not, include those on the perfect crystal, and any on an element, but not those behind its hull of competing phases."]}}